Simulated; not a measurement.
{"formula": "RuRh4Pt5", "space_group": "P4/mmm", "property": "electric field gradients and quadrupole couplings", "method": {"name": "r²SCAN", "program": "dft", "known_error": "In our tests on 74 crystals, none a known magnet or with a U, 83 quadrupole couplings lay typically 10% from the measured ones, but small ones can be far off, and in four salts with nearly degenerate d orbitals Fe's Mössbauer splittings were mostly 1.6 to 3 times too large."}, "notes": ["Spin–orbit coupling is left out, which can move the gradients at and beside Pt. In our tests it moved some heavy elements' by next to nothing, and Bi's in Bi₂Se₃ by over half.", "The gradients are those of the magnetic state, whose order, uneven filling of the orbitals or slight distortion can give a site a gradient or an asymmetry that the structure's symmetry forbids."], "caution": "Some of these results are doubtful; see the notes after them.", "values": {"sites": null}, "structure": {"cell": {"a": 2.733, "c": 19.388}, "sites": [["Ru", "1a", 0, 0, 0], ["Rh", "2g", 0, 0, 0.2001], ["Rh", "2g", 0, 0, 0.3997], ["Pt", "1d", 0.5, 0.5, 0.5], ["Pt", "2h", 0.5, 0.5, 0.0981], ["Pt", "2h", 0.5, 0.5, 0.2998]], "relaxed_in": "r²SCAN", "starting_structure": "a calculated one from the Alexandria database"}, "ground_state": {"method": "r²SCAN", "program": "dft", "energy_above_hull_meV_per_atom": 26, "magnetic_order": "ferromagnetic", "kind_of_order_is_decided_in_this_method": false}, "notes_on_the_results": {"notes": ["The gradients are for atoms at rest. Vzz is the tensor's principal value of largest size, in 10²¹ V/m², and η its asymmetry. A site's number counts its element's sites in the structure's order. None is given as a value, since a gradient at Pt didn't settle.", "At Pt1, Vzz = +1.52 along c and η = 0.", "The gradient at Pt2 didn't settle, since its Vzz of about +0.42 changes by 0.12 on a coarser mesh of k-points.", "At Pt3, Vzz = +1.24 along c and η = 0. A coarser mesh of k-points changes it by 5%.", "By Löwdin's projections, Pt1's d orbitals hold 8.86 electrons, and dxy + dx²−y² − (dxz + dyz)/2 − dz² is 0.00, with z along the axis of Vzz; Pt3's d orbitals hold 8.86 electrons, and dxy + dx²−y² − (dxz + dyz)/2 − dz² is −0.01, with z along the axis of Vzz. These counts move charge from anions to cations, so they compare only between sites with like neighbours, and to about 0.03 electron. A positive imbalance makes Vzz more positive, but uneven p orbitals, which aren't counted, often outweigh it.", "Vzz at other sites: Ru −0.90, Rh1 −0.56, Rh2 −0.45.", "At another element's site that isn't called unsure, a coarser mesh of k-points may change the gradient by up to a quarter, or by 0.04 × 10²¹ V/m² where it is small.", "The remaining notes are on the crystal's structure and ground state.", "The magnetic order is undecided, since the lowest states are too close to rank with confidence. DFT often gives a metal weak moments that the real one lacks, so this one's may not be real.", "The ground state leaves out spin–orbit coupling, which is strong on Rh, and can change or remove the moments, and with them the order and any gap."]}, "run_times": {"this_property": ["r²SCAN single point with electric field gradients, 2 runs (10 atoms, spin-polarised, 800 eV cutoff): 2.4 min (1,296 k-points) and 3.4 min (2,646 k-points) on 16 vCPUs (AMD EPYC).", "r²SCAN single point (10 atoms, 676 k-points, spin-polarised): 47 s on 16 vCPUs (AMD EPYC).", "Together these used 1.8 vCPU-hours."]}}